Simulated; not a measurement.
{"formula": "Y2AgCuO4", "space_group": "P-6m2", "property": "Seebeck coefficient against doping and temperature", "of": {"carriers": "holes"}, "method": {"name": "Boltzmann equation at a constant relaxation time, on r²SCAN's bands with spin–orbit coupling", "program": "The DFT code and BoltzTraP2 26.3.1", "known_error": "In our only tests with gaps over 1 eV in r²SCAN, on three oxides and TiCoSb, whose gaps reach 2.2 eV, it fell short of all 14 measured coefficients, typically by a third. Our checks add no k-points between the lines that a note describes, so a value can occasionally be off by several times what they show, above all where many bands cross near an edge, as in a supercell."}, "notes": ["Each mass is that of one parabolic band with as many holes and the same conductivity or Seebeck coefficient.", "While one sign of carrier conducts, the coefficient depends on how the relaxation time changes with energy, and not on its length. The second set of values has scattering in proportion to the density of states, which in doped crystals missed measurements by more, nearly always falling short, and sometimes had the wrong sign.", "Doping only moves the Fermi level in the static crystal's bands, which is crude at 10²¹ per cm³. Phonon drag and polarons are left out, and whether the crystal can be so doped or so heated isn't calculated.", "The remaining notes are on the crystal's structure and ground state.", "r²SCAN binds monovalent Cu in oxides too weakly against divalent Cu and the metal, by about 0.1 eV for each Cu atom in our test against measurement. So it makes Cu₂O unstable against CuO and Cu, though the real one is stable.", "r²SCAN puts Cu's and Ag's filled d levels too high, so such a compound's gap is typically 0.8 to 1.5 eV too narrow, and can close."], "caution": "Some of these results are doubtful; see the notes after them.", "structure": {"cell": {"a": 3.518, "c": 11.87}, "sites": [["Ag", "1a", 0, 0, 0], ["Y", "2h", "1/3", "2/3", 0.2607], ["Cu", "1f", "2/3", "1/3", 0.5], ["O", "2g", 0, 0, 0.1734], ["O", "2i", "2/3", "1/3", 0.3476]], "relaxed_in": "r²SCAN", "starting_structure": "a calculated one from the Open Quantum Materials Database"}, "values": {"net_doping_per_cm3": [1e+18, 1e+19, 1e+20, 1e+21], "seebeck_coefficient_microvolt_per_K": {"300 K": [758, 559, 361, 161], "600 K": [795, 597, 398, 194], "900 K": [812, 613, 414, 212]}, "seebeck_coefficient_with_scattering_by_density_of_states_microvolt_per_K": {"300 K": [757, 559, 360, 169], "600 K": [807, 609, 410, 207], "900 K": [816, 618, 419, 215]}, "seebeck_coefficient_by_axis_microvolt_per_K": {"a": {"300 K": [758, 560, 361, 161], "600 K": [795, 597, 398, 194], "900 K": [811, 613, 414, 211]}, "c": {"300 K": [691, 493, 294, 97], "600 K": [820, 622, 426, 262], "900 K": [959, 761, 564, 380]}}, "conductivity_over_relaxation_time_1e18_per_ohm_m_s": {"300 K": [0.0077, 0.077, 0.78, 8.4], "600 K": [0.0082, 0.082, 0.82, 8.2], "900 K": [0.0073, 0.073, 0.73, 7.0]}, "conductivity_over_relaxation_time_by_axis_1e18_per_ohm_m_s": {"a": {"300 K": [0.012, 0.12, 1.2, 13], "600 K": [0.012, 0.12, 1.2, 12], "900 K": [0.011, 0.11, 1.1, 11]}, "c": {"300 K": [6.6e-05, 0.00066, 0.0064, 0.049], "600 K": [4.9e-05, 0.00049, 0.0049, 0.045], "900 K": [6.9e-05, 0.00069, 0.0069, 0.073]}}, "fermi_level_below_the_valence_band_top_eV": {"300 K": [-0.17, -0.11, -0.05, 0.03], "600 K": [-0.37, -0.26, -0.13, 0.0], "900 K": [-0.6, -0.42, -0.24, -0.04]}, "conductivity_mass_in_electron_masses": {"300 K": [3.6, 3.6, 3.6, 3.3], "600 K": [3.5, 3.5, 3.4, 3.4], "900 K": [3.9, 3.9, 3.9, 4.0]}, "seebeck_mass_in_electron_masses": {"300 K": [7.7, 7.7, 7.6, 6.8], "600 K": [5.2, 5.2, 5.1, 4.5], "900 K": [3.9, 3.9, 3.9, 3.5]}, "highest_power_factor_over_relaxation_time_1e10_W_per_m_K2_s": {"300 K": 22, "600 K": 31, "900 K": 32}, "doping_at_that_power_factor_per_cm3": {"300 K": 1e+21, "600 K": 1e+21, "900 K": 1e+21}, "seebeck_coefficient_at_that_power_factor_microvolt_per_K": {"300 K": 161, "600 K": 194, "900 K": 212}, "gap_of_these_bands_eV": 2.35}, "ground_state": {"method": "r²SCAN", "program": "dft", "energy_above_hull_meV_per_atom": 76, "magnetic_order": "none"}, "notes_on_the_results": {"notes": ["The bands have a gap of 2.35 eV, against a gap of 2.36 eV without spin–orbit coupling.", "Within 0.3 eV of their top, the valence bands have maxima at H (2 valleys), at K (2 valleys, in one spin–orbit branch, 0.25 eV lower) and at Γ (one valley, 0.29 eV lower). Valleys with a barrier of under 15 meV between them count as one. Where the coupling parts the spins, a valley that is named for a point may lie beside it. Where two bands cross, the interpolation can make the crossing look like a valley.", "The sums count the calculated bands' states within 1.2 eV of the band edges, with BoltzTraP2's limit on the Fermi function's argument (fd._FD_XMAX) set to 60. For the second set, our script finds the mean squared velocity at each energy in bins of 0.005 meV, on up to eight randomly shifted k-meshes.", "BoltzTraP2 interpolated the bands from 207 k-points that symmetry leaves distinct, and misses further points near the edges by about 1 meV. The crystal's lattice planes lie up to 11.9 Å apart, so each k-point near a band edge was put on a line of 16 across the zone, at right angles to those planes. As a check, the sums were repeated with lines of half as many, and with a Fourier series that is smoother from one line to the next, each time with other random shifts. That changes the given tables of Seebeck coefficients and conductivities by 2% or less, with a coefficient's size taken as at least 86 μV/K and at most 500.", "The values without an axis are for grains of all orientations side by side. It can conduct under 5% as well along c as it does at best, so the coefficient there is of little use.", "The highest power factor is sought among the dopings of 10¹⁷ to 10²¹ per cm³ that give the coefficient the carriers' own sign, and leave the Fermi level within 0.5 eV of the gap. At 300, 600 and 900 K it is still rising at one of those limits."]}, "run_times": {"this_property": ["r²SCAN+SOC single point with band energies, 2 runs (8 atoms, 98 k-points): 10 s (bands at 70 k-points) and 17 s (bands at 48 k-points) on 16 vCPUs.", "r²SCAN+SOC single point with band energies (8 atoms, 98 k-points, bands at 135 k-points): 3.2 min on 4 vCPUs (Intel Xeon).", "BoltzTraP2, band interpolation and Boltzmann transport, 3 runs (8 atoms, 14 bands): from 30 s (115 irreducible k-points) to 32 s (207 irreducible k-points) on 4 vCPUs (AMD EPYC), summing to 93 s.", "BoltzTraP2, band interpolation and search for valleys (8 atoms, 14 bands, 78 irreducible k-points): 3 s on 4 vCPUs (AMD EPYC).", "Together these used 26 vCPU-minutes."]}}